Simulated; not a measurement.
{"formula": "Sr2BiO4", "space_group": "Pbam", "property": "vacancy", "of": {"defect": "O vacancy", "charge": 0}, "method": {"name": "r²SCAN supercell, relaxed in a fixed cell", "program": "dft", "known_error": "In 25 pure metals the vacancy's energy was 0.3 eV from the measured one on average and up to 1.1 eV off, and O's in twelve oxides 0.8 eV and up to 1.9; no alloy or metallic compound was checked, and of magnetic compounds only two oxides, whose O vacancies were 0.3 and 0.9 eV too high."}, "notes": ["An element's sites are numbered in the order in which the structure lists them.", "The values leave out spin–orbit coupling."], "caution": "The crystal's structure or ground state is in some doubt; see the notes after the results.", "values": {"formation_energy_with_its_atom_put_in_its_element_eV": null, "element_as": null, "change_of_net_moment_muB": null}, "structure": {"cell": {"a": 6.163, "b": 10.285, "c": 3.577}, "sites": [["Sr", "4g", 0.0716, 0.3183, 0], ["Bi", "2b", 0, 0, 0.5], ["O", "4g", 0.2233, 0.0477, 0], ["O", "4h", 0.1393, 0.8024, 0.5]], "relaxed_in": "r²SCAN", "starting_structure": "a calculated one from the Alexandria database"}, "ground_state": {"method": "r²SCAN", "program": "dft", "energy_above_hull_meV_per_atom": 41, "magnetic_order": "none"}, "notes_on_the_results": {"notes": ["Its energy isn't settled. The crystal itself has a lower form, into which the defect lets it relax. With the atom put back, the supercell of 56 atoms relaxes to 26 meV per atom under the crystal, or 1.48 eV in all. There O has moved furthest, by 0.41 Å, and to within 0.1 Å the space group is Cmc2_1. In a supercell of 56 atoms that repeats every 9.4 Å, the calculation gave 2.37 eV for the vacancy on O1, against O₂ molecules. The vacancy is set against the supercell relaxed without it, which lies 1.48 eV under the undistorted crystal. A lone vacancy's energy in this crystal may be very different, so nothing here counts as a value. A learned potential (PET-OMat) finds the crystal itself ready to distort, as DFT does, so DFT started from the undistorted crystal. Other minima weren't looked for, and one may be lower.", "The remaining notes are on the crystal's structure and ground state.", "By the formula's charges, its Bi has a partly filled s shell, so in the real crystal those ions may split into two valences and open a gap. In our tests BaBiO₃, SrBiO₃ and BiO₂ were metals with one Bi site, but had gaps in lower forms with two."]}, "run_times": {"this_property": ["The learned potential PET-OMat, relaxations of a supercell with a vacancy (55 atoms, 2 defect positions): 36 s on 16 vCPUs (AMD EPYC).", "r²SCAN relaxation in a fixed cell, 2 runs (55 atoms, 3×3×3 k-mesh): 91 s (10 steps) and 96 s (18 steps) on 16 vCPUs (AMD EPYC).", "r²SCAN relaxation in a fixed cell (56 atoms, 3×3×3 k-mesh, 8 steps): 5 s on one H100 GPU.", "r²SCAN single point, 2 runs (14 atoms): 12 s (108 k-points) and 21 s (600 k-points) on 4 vCPUs.", "r²SCAN single point (55 atoms, 150 k-points): 6 s on one H100 GPU.", "r²SCAN single point (56 atoms, 150 k-points): 2.3 min on 16 vCPUs (AMD EPYC).", "Together these used 98 vCPU-minutes and 11 s of an H100.", "Its runs, timed or not, include those on the perfect crystal, but not any shared ones behind its element's energy."]}}